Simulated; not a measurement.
{"step": "CpH* → (Cp)* + H*", "abbreviations": {"CpH": "cyclopentadiene, C5H6", "Cp": "cyclopentadienyl, C5H5"}, "face": "RuAl(110)", "about": "Part of a network of reactions for the thermal atomic layer deposition of RuAl on itself. The slab was cut from the crystal at rev-vdW-DF2's lattice (a = 2.993 Å), and is 6.3 Å thick, with its lowest 50% of atoms held and Al and Ru outermost. In rev-vdW-DF2 its surface energy is 42% above that of the lowest face that was tried, (100), at chemical potentials midway between those of the film's equilibria with its two neighbouring solids. In rev-vdW-DF2's tests of this slab with Cl, CO and an adatom, a finer k-mesh than the energies' moved an energy of adsorption by up to 0.007 eV (0.4%), a wider cell (where the site was the same) by 0.01 eV (0.6%), and more held layers by 0.05 eV (2.7%), where the percentages are of those energies' mean size. The clean slab has no moment in rev-vdW-DF2, but r²SCAN+rVV10 has a magnetic state that is 1 meV an atom lower, which isn't used.", "method": "Plane-wave PAW DFT in our DFT code. rev-vdW-DF2 made the structures and vibrations, from starts that learned potentials proposed, and r²SCAN+rVV10, optB88-vdW and RPBE are single points on those structures. optB88-vdW is close kin to rev-vdW-DF2, so their agreement shows little, and RPBE has no dispersion, so it binds large fragments too weakly. A star marks what is adsorbed. Each fragment is alone in its cell on a clean face, where a film that grows is crowded and rough. Energies are electronic, with no zero-point energy unless they say so. The slab is Al32Ru32, with its lowest 32 atoms held, in a cell of 1.01 nm² by 22.5 Å, with a dipole correction. Its k-mesh is 2×2 shifted for structures and 3×3 for energies, which are extrapolated from a Gaussian smearing of 0.2 eV. Each energy had a search for lower electronic states. rev-vdW-DF2's also tested for a magnet, and the other methods have spin only where it found one. Wavenumbers are with the slab held still, so by the reduced mass the stretch of a bond to one of its atoms is too low, by up to about half where that atom is much the lighter. Reactants and products are each at their lowest found, and apart, from runs that aren't among those timed here. Free molecules and solids were relaxed in rev-vdW-DF2 too, in cells and meshes of their own, and each method has one cutoff for them and the slab. Atoms count as bonded within 1.22 times the sum of their covalent radii plus 0.1 Å, and hollows of different stacking aren't told apart.", "search": "The learned potential PET-MAD began 18 scans and 40 guesses with the bonds half made, and refined the lowest, which it also tried at 24 other places. Another learned potential climbed from 32 copies of the lowest tops. DFT tried 1 of the lowest paths, and a lower one may exist. Moves between sites and conformers are taken to be faster than the step. One calculator jumped between all these structures, which is the likely cause of any warning on its trajectory's energy.", "known_errors": ["Against 15 barriers of small molecules on Ru, Rh, Ir and NiAl, derived from measurements (three are those of functionals that match molecular beams, one of them RPBE), the mean absolute error was 0.41 eV (46% of the mean size) in rev-vdW-DF2, 0.50 (55%) in r²SCAN+rVV10, 0.35 (39%) in optB88-vdW and 0.16 (18%) in RPBE. On average rev-vdW-DF2 put the 7 from the gas 0.56 eV (77%) too low, the 5 splittings on the surface 0.29 eV (31%) too low and the 3 recombinations 0.28 eV (22%) too high. In rev-vdW-DF2, 29 differences between them of over 0.2 eV (0.87 on average) were 58% off, and 86% had the right sign. So rev-vdW-DF2 missed our pass mark (0.2 eV and 25%, with differences under 50% off and 85% right in sign). RPBE met it. Trends between faces are barely tested. No measured case had a halogen, a precursor or a large ligand, or was on Mo or a silicide.", "A random 162 steps were searched again on PET-MAD alone, about three times as hard and from another seed. In rev-vdW-DF2 its top was over 0.1 eV lower (about 14% of a typical barrier) in 24, and that much higher in 11. Only 10 of the lower ones were converged saddles that lead to the products, and those were at most 0.5 eV lower.", "As a test of the program alone, VASP made r²SCAN+rVV10 single points on the same structures for 1099 steps of smaller fragments without spin. Its barriers differed from our DFT code's by a mean 0.004 eV (0.6% of their mean size), and by at most 0.03."], "outcome": "The top is a saddle that was converged on DFT's forces, with a negative curvature along its mode. DFT relaxations from its two sides gave the structures before and after it. Those could stop at 0.05 eV/Å, so either may be a shelf and no true minimum.", "top_above_the_reactants_eV": {"rev-vdW-DF2": 0.49, "r²SCAN+rVV10": 0.33, "optB88-vdW": 0.61, "RPBE": 0.59, "range": "0.28 eV, 55% of their mean size (0.28 eV without RPBE)"}, "top_above_the_free_molecule_eV": {"rev-vdW-DF2": -1.59, "r²SCAN+rVV10": -1.94, "optB88-vdW": -1.34, "RPBE": -0.24, "range": "1.70 eV, 133% of their mean size (0.60 eV without RPBE)", "signs": "agree"}, "reaction_energy_eV": {"rev-vdW-DF2": -0.34, "r²SCAN+rVV10": -0.55, "optB88-vdW": -0.25, "RPBE": -0.23, "range": "0.32 eV, 93% of their mean size (0.30 eV without RPBE)", "signs": "agree"}, "rates": {"about": "By transition-state theory, at kT/h over the highest in free energy of the top and the two sides, with no tunnelling, diffusion or count of equivalent paths. Where two fragments meet, a constant is per site, and is to be multiplied by both coverages. The adsorbate's atoms vibrate harmonically on a rigid slab, with imaginary modes and those under 50 cm⁻¹ raised to that, which understates the entropy of what is loosely bound.", "°C": [200, 300, 400], "forward": {"rev-vdW-DF2_zero_point_change_to_the_top_eV": -0.14, "rev-vdW-DF2_prefactor_over_the_top_at_300_°C_per_s": "4.0e+12", "log10_rate_constant_per_s": {"rev-vdW-DF2": [8.9, 9.6, 10.1], "r²SCAN+rVV10": [10.6, 11.0, 11.3], "optB88-vdW": [7.6, 8.5, 9.2], "RPBE": [7.8, 8.7, 9.4], "range": [3.0, 2.5, 2.1], "range_without_RPBE": [3.0, 2.5, 2.1]}}, "backward": {"rev-vdW-DF2_zero_point_change_to_the_top_eV": 0.0, "rev-vdW-DF2_prefactor_over_the_top_at_300_°C_per_s": "4.5e+12", "log10_rate_constant_per_s": {"rev-vdW-DF2": [3.7, 5.3, 6.4], "r²SCAN+rVV10": [3.3, 4.9, 6.1], "optB88-vdW": [3.5, 5.1, 6.2], "RPBE": [3.9, 5.4, 6.5], "range": [0.6, 0.5, 0.4], "range_without_RPBE": [0.4, 0.4, 0.3]}}, "from_the_gas": {"about": "Of an ideal gas that is trapped at every collision, and then either leaves or takes this step, on 15 sites a nm².", "collisions_per_site_and_s_at_10_Pa": [9900.0, 9000.0, 8300.0], "log10_chance_per_collision": {"rev-vdW-DF2": [0.0, 0.0, 0.0], "r²SCAN+rVV10": [0.0, 0.0, 0.0], "optB88-vdW": [0.0, 0.0, 0.0], "RPBE": [-1.8, -2.4, -2.7], "range": [1.8, 2.4, 2.7], "range_without_RPBE": [0.0, 0.0, 0.0]}}}, "in_rev-vdW-DF2": {"apart": {"CpH*": "C to 1 Ru (×4)", "(Cp)*": "C to 1 Al and 1 Ru (×2); C to 1 Ru (×3)", "H*": "H to 2 Ru"}, "along_the_path": {"before": {"eV_against_the_top_on_the_structures_mesh": -0.07, "parting_C7–H8_Å": 1.2, "bonded": "C to 1 Al and 1 Ru (×2); C to 1 Ru (×3); H to 1 Ru"}, "top": {"eV_against_the_top_on_the_structures_mesh": 0.0, "parting_C7–H8_Å": 1.48, "bonded": "C to 1 Al and 1 Ru (×3); C to 1 Ru (×2); H to 1 Ru"}, "after": {"eV_against_the_top_on_the_structures_mesh": -0.9, "parting_C7–H8_Å": 2.66, "bonded": "C to 1 Al and 1 Ru (×2); C to 1 Ru (×3); H to 2 Ru"}}, "at_the_top": {"bonds_to_the_slab_Å": {"C1–Ru(s)": [2.29], "C1–Al(s)": [2.47], "C3–Ru(s)": [2.11], "C5–Ru(s)": [2.32], "C5–Al(s)": [2.55], "C7–Ru(s)": [2.22], "H8–Ru(s)": [1.69], "C10–Ru(s)": [2.27], "C10–Al(s)": [2.48]}, "own_bonds_Å": {"C1–C3": 1.44, "C3–C5": 1.44, "C5–C7": 1.51, "C1–C10": 1.51, "C7–C10": 1.46}, "bader_charge_e": -0.77, "bader_charges_e": {"C1": -0.25, "C3": -0.1, "C5": -0.24, "C7": -0.08, "C10": -0.23}, "work_function_eV": {"clean": 4.91, "with_it": 4.09}, "d_band_centre_of_the_bonded_atoms_when_clean_eV": -0.83, "largest_move_of_a_slab_atom_Å": 0.25, "wavenumbers_cm-1": "711i 118 152 165 297 325 399 495 579 648 720 731 769 822 876 890 901 926 988 1024 1038 1136 1215 1229 1249 1319 1334 1807 2979 3035 3041 3057 3099", "structure_Å": "C1 0.00 0.00 2.03; H2 1.04 -0.22 2.30; C3 -0.62 1.27 2.32; H4 -0.14 2.13 2.79; C5 -2.03 1.07 2.12; H6 -2.77 1.80 2.45; C7 -2.32 -0.42 2.24; H8 -3.44 -0.92 1.42; H9 -2.93 -0.74 3.10; C10 -1.04 -1.09 2.04; H11 -0.82 -2.02 2.56; Al(s) 0.24 -1.25 -0.08; Ru(s) -0.71 1.20 0.21; Al(s) -3.29 1.27 -0.09; Ru(s) -2.35 -1.24 0.18"}}, "notes": ["No barrier was sought between the gas and its adsorbed state."], "run_times": ["a search for a fragment's poses with the learned potential PET-MAD (75 atoms): 304 s on 16 vCPUs (Intel Xeon).", "a search for a step's saddles with the learned potential PET-MAD (75 atoms): 592 s on 16 vCPUs (Intel Xeon).", "rev-vdW-DF2 search for a saddle and its ends in our DFT code, with the learned potential PET-MAD choosing the steps (75 atoms): 259 s on 16 vCPUs (AMD EPYC).", "rev-vdW-DF2 relaxation of a slab in our DFT code (64 atoms): 22 s on 16 vCPUs (AMD EPYC).", "rev-vdW-DF2 single point on a slab in our DFT code, with a search for lower electronic states, 3 runs (64 to 75 atoms): 40 to 566 s each on 16 vCPUs (Intel Xeon).", "r²SCAN+rVV10 single point on a slab in our DFT code, with a search for lower electronic states, 2 runs (64 to 75 atoms): 60 to 115 s each on 16 vCPUs (AMD EPYC, Intel Xeon).", "optB88-vdW single point on a slab in our DFT code, with a search for lower electronic states, 2 runs (64 to 75 atoms): 39 to 61 s each on 16 vCPUs (AMD EPYC, Intel Xeon).", "RPBE single point on a slab in our DFT code, with a search for lower electronic states, 2 runs (64 to 75 atoms): 22 to 23 s each on 16 vCPUs (AMD EPYC, Intel Xeon).", "searches for saddles and their ends with a learned potential, and not DFT (75 atoms): 5 s on one shared H100.", "rev-vdW-DF2 force constants of an adsorbate by finite differences in our DFT code, 2 runs (75 atoms): 380 to 575 s each on 16 vCPUs (AMD EPYC, Intel Xeon)."]}